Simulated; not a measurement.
{"series": "recombinative desorption, as the cover of the other sites changes (reaction: H* + H* → H₂(g); crystal: Si; face: (001)-2×1; a guest atom: with one Sb atom in the nearest like top site that isn't bonded to the site; at the two atoms of one dimer (Si–H and Si–H))", "what_changes": "the cover of the other sites", "about": "These values are gathered from the members' own records, and the series may have further members that aren't given here. A pair of members is compared in the methods that have both. The methods disagree on it if two put it in opposite orders, each by more than any stated margin, and it's otherwise too close to tell if one is within that margin. Signs are counted likewise. A percentage is null where the mean size is within the margin. Agreement between methods doesn't show that they're right.", "quantities": [{"quantity": "the barrier from the lowest earlier minimum on the surface to the saddle, in eV", "methods_and_checks": ["Plane-wave PAW DFT on slabs in the DFT code, with no zero-point terms. A learned potential proposed the structures, r²SCAN+rVV10 converged them, and any other method is a single point on those. This sort of step missed our check against measurements. Against 6 measured barriers to the desorption of H₂ from Si, Ge and diamond, and of HCl and HBr from Ge, with zero-point terms added and the lowest of our mechanisms for each, r²SCAN+rVV10 was off by 0.33 eV on average (15% of their mean size), and too high in 4. On the same structures the error was 0.34 eV (15%) in HSE06-D3(BJ), 0.43 eV (19%) in rev-vdW-DF2, 0.49 eV (21%) in RPBE. Of 8 differences over 0.3 eV between those cases, r²SCAN+rVV10 had the right sign in 8, and was off by 0.63 eV (39%) on average. Most of the references rest on desorption peaks with an assumed prefactor, and are uncertain by about 15%. The largest misses, on diamond, are each for one mechanism. RPBE has no dispersion term, so can put a state that dispersion binds, as it does a large adsorbed molecule, far too high. The methods' agreement is therefore also counted without it."], "members": [{"member": "H", "r²SCAN+rVV10": 2.68, "HSE06-D3(BJ)": 2.64, "rev-vdW-DF2": 2.51, "RPBE": 2.53}, {"member": "none", "note": "Its own record lists a doubt. ", "r²SCAN+rVV10": 2.59, "HSE06-D3(BJ)": 2.54, "rev-vdW-DF2": 2.42, "RPBE": 2.43}], "agreement": {"margin": 0.03, "all methods but RPBE": {"on_each_member's_sign": {"agree": 2, "disagree": 0}, "on_each_pair's_order": {"agree": 1, "disagree": 0}}, "all methods": {"on_each_member's_sign": {"agree": 2, "disagree": 0}, "on_each_pair's_order": {"agree": 1, "disagree": 0}}, "HSE06-D3(BJ) against r²SCAN+rVV10": {"on_each_member's_sign": {"agree": 2, "disagree": 0}, "on_each_pair's_order": {"agree": 1, "disagree": 0}, "mean_difference": -0.045, "mean_absolute_difference_as_percent_of_the_mean_size": 1.7, "mean_absolute_difference_in_changes_between_members_as_percent_of_their_mean_size": 11.1}, "rev-vdW-DF2 against r²SCAN+rVV10": {"on_each_member's_sign": {"agree": 2, "disagree": 0}, "on_each_pair's_order": {"agree": 1, "disagree": 0}, "mean_difference": -0.17, "mean_absolute_difference_as_percent_of_the_mean_size": 6.5, "mean_absolute_difference_in_changes_between_members_as_percent_of_their_mean_size": 0.0}, "RPBE against r²SCAN+rVV10": {"on_each_member's_sign": {"agree": 2, "disagree": 0}, "on_each_pair's_order": {"agree": 1, "disagree": 0}, "mean_difference": -0.155, "mean_absolute_difference_as_percent_of_the_mean_size": 5.9, "mean_absolute_difference_in_changes_between_members_as_percent_of_their_mean_size": 11.1}}}, {"quantity": "the largest rise on the whole way from the reactants to the products, any desorption included, in eV", "methods_and_checks": ["Plane-wave PAW DFT on slabs in the DFT code, with no zero-point terms. A learned potential proposed the structures, r²SCAN+rVV10 converged them, and any other method is a single point on those. This sort of step missed our check against measurements. Against 6 measured barriers to the desorption of H₂ from Si, Ge and diamond, and of HCl and HBr from Ge, with zero-point terms added and the lowest of our mechanisms for each, r²SCAN+rVV10 was off by 0.33 eV on average (15% of their mean size), and too high in 4. On the same structures the error was 0.34 eV (15%) in HSE06-D3(BJ), 0.43 eV (19%) in rev-vdW-DF2, 0.49 eV (21%) in RPBE. Of 8 differences over 0.3 eV between those cases, r²SCAN+rVV10 had the right sign in 8, and was off by 0.63 eV (39%) on average. Most of the references rest on desorption peaks with an assumed prefactor, and are uncertain by about 15%. The largest misses, on diamond, are each for one mechanism. RPBE has no dispersion term, so can put a state that dispersion binds, as it does a large adsorbed molecule, far too high. The methods' agreement is therefore also counted without it."], "members": [{"member": "H", "r²SCAN+rVV10": 2.68, "HSE06-D3(BJ)": 2.64, "rev-vdW-DF2": 2.51, "RPBE": 2.53}, {"member": "none", "note": "Its own record lists a doubt. ", "r²SCAN+rVV10": 2.59, "HSE06-D3(BJ)": 2.54, "rev-vdW-DF2": 2.42, "RPBE": 2.43}], "agreement": {"margin": 0.03, "all methods but RPBE": {"on_each_member's_sign": {"agree": 2, "disagree": 0}, "on_each_pair's_order": {"agree": 1, "disagree": 0}}, "all methods": {"on_each_member's_sign": {"agree": 2, "disagree": 0}, "on_each_pair's_order": {"agree": 1, "disagree": 0}}, "HSE06-D3(BJ) against r²SCAN+rVV10": {"on_each_member's_sign": {"agree": 2, "disagree": 0}, "on_each_pair's_order": {"agree": 1, "disagree": 0}, "mean_difference": -0.045, "mean_absolute_difference_as_percent_of_the_mean_size": 1.7, "mean_absolute_difference_in_changes_between_members_as_percent_of_their_mean_size": 11.1}, "rev-vdW-DF2 against r²SCAN+rVV10": {"on_each_member's_sign": {"agree": 2, "disagree": 0}, "on_each_pair's_order": {"agree": 1, "disagree": 0}, "mean_difference": -0.17, "mean_absolute_difference_as_percent_of_the_mean_size": 6.5, "mean_absolute_difference_in_changes_between_members_as_percent_of_their_mean_size": 0.0}, "RPBE against r²SCAN+rVV10": {"on_each_member's_sign": {"agree": 2, "disagree": 0}, "on_each_pair's_order": {"agree": 1, "disagree": 0}, "mean_difference": -0.155, "mean_absolute_difference_as_percent_of_the_mean_size": 5.9, "mean_absolute_difference_in_changes_between_members_as_percent_of_their_mean_size": 11.1}}}, {"quantity": "the reaction energy, in eV", "methods_and_checks": ["Plane-wave PAW DFT on slabs in the DFT code, with no zero-point terms. A learned potential proposed the structures, r²SCAN+rVV10 converged them, and any other method is a single point on those. This sort of step missed our check against measurements. Against 6 measured barriers to the desorption of H₂ from Si, Ge and diamond, and of HCl and HBr from Ge, with zero-point terms added and the lowest of our mechanisms for each, r²SCAN+rVV10 was off by 0.33 eV on average (15% of their mean size), and too high in 4. On the same structures the error was 0.34 eV (15%) in HSE06-D3(BJ), 0.43 eV (19%) in rev-vdW-DF2, 0.49 eV (21%) in RPBE. Of 8 differences over 0.3 eV between those cases, r²SCAN+rVV10 had the right sign in 8, and was off by 0.63 eV (39%) on average. Most of the references rest on desorption peaks with an assumed prefactor, and are uncertain by about 15%. The largest misses, on diamond, are each for one mechanism. RPBE has no dispersion term, so can put a state that dispersion binds, as it does a large adsorbed molecule, far too high. The methods' agreement is therefore also counted without it."], "members": [{"member": "H", "r²SCAN+rVV10": 2.22, "HSE06-D3(BJ)": 2.2, "rev-vdW-DF2": 1.96, "RPBE": 1.83}, {"member": "none", "note": "Its own record lists a doubt.", "r²SCAN+rVV10": 2.13, "HSE06-D3(BJ)": 2.1, "rev-vdW-DF2": 1.86, "RPBE": 1.72}], "agreement": {"margin": 0.03, "all methods but RPBE": {"on_each_member's_sign": {"agree": 2, "disagree": 0}, "on_each_pair's_order": {"agree": 1, "disagree": 0}}, "all methods": {"on_each_member's_sign": {"agree": 2, "disagree": 0}, "on_each_pair's_order": {"agree": 1, "disagree": 0}}, "HSE06-D3(BJ) against r²SCAN+rVV10": {"on_each_member's_sign": {"agree": 2, "disagree": 0}, "on_each_pair's_order": {"agree": 1, "disagree": 0}, "mean_difference": -0.025, "mean_absolute_difference_as_percent_of_the_mean_size": 1.1, "mean_absolute_difference_in_changes_between_members_as_percent_of_their_mean_size": 11.1}, "rev-vdW-DF2 against r²SCAN+rVV10": {"on_each_member's_sign": {"agree": 2, "disagree": 0}, "on_each_pair's_order": {"agree": 1, "disagree": 0}, "mean_difference": -0.265, "mean_absolute_difference_as_percent_of_the_mean_size": 12.2, "mean_absolute_difference_in_changes_between_members_as_percent_of_their_mean_size": 11.1}, "RPBE against r²SCAN+rVV10": {"on_each_member's_sign": {"agree": 2, "disagree": 0}, "on_each_pair's_order": {"agree": 1, "disagree": 0}, "mean_difference": -0.4, "mean_absolute_difference_as_percent_of_the_mean_size": 18.4, "mean_absolute_difference_in_changes_between_members_as_percent_of_their_mean_size": 22.2}}}]}